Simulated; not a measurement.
{"material": "amorphous Hf₄₆Al₃₅Zr₁₉ oxide", "family": "amorphous high-κ oxides", "design": {"base": "Hf", "second": "Al", "second_percent": 35, "third": "Zr", "third_percent": 19, "fourth": null, "fourth_percent": 0, "nitrogen": 0}, "nominal_atomic_percent": {"Al": 12.39, "Hf": 16.28, "O": 64.6, "Zr": 6.73}, "method": "One cell of this glass, which learned potentials quenched from the melt and DFT then relaxed. One cell's values scatter about the glass's. Springs kept the hot anions from pairing. So fast a quench leaves more disorder than a real glass has, and the composition may really crystallise or unmix. VASP then calculated the cells in r²SCAN+rVV10 at one k-point, without spin. A cell counts as relaxed if no force is over 0.15 eV/Å. A learned potential proposes how the ions follow a strain or a field, and directions in which it slides are pinned. That can leave one cell's modulus a fifth too high. The moduli are Voigt's averages, an upper bound. Neighbours are counted within 1.32 times the cation's usual distance to its three nearest anions, and their means are over the cations. The mean bond length averages each kind of bond's median. The formation energy is from the elements' crystals and molecules, whose runs had their own cutoff and k-meshes, with no correction. The electrons' responses are plain r²SCAN's. The spectrum is of independent electrons on a finer mesh, with the empty bands raised by HSE06's shift. Tauc's line is fitted where α is 30,000 to 200,000 per cm, and no gap is given where it ends well below the cells' lowest transitions. The index is at 633 nm, from ε∞ in a finite field, with that spectrum's dispersion.", "check_against_measurements": {"summary": "Against measurements on dense films and bulk glasses of oxides and oxynitrides, this method's mean error, and its root-mean-square error in a change, were: density 1% low and 5% (45 cases); Young's modulus 18% low and 21% (29 cases); index 1% high and 3% (34 cases); dielectric constant κ 3% low and 37% (76 cases); Tauc gap 13% low and 23% (31 cases, and 1 with no value). Over amorphous materials of all sorts, they were 1% high and 2% for 50 bond lengths, and 1% high and 13% for 53 coordination numbers. No formation energy or thermal conductivity was compared.", "properties": {"density": {"bar": "met", "least_change_taken_as_resolved": "12%"}, "Young's modulus": {"bar": "missed, with an error in a change of 21% (23% among films), against a bar of 11% and 64% for predicting no change", "least_change_taken_as_resolved": "26%"}, "refractive index": {"bar": "missed, with an error in a change of 4.1% among films, against a bar of 3.5% and 19% for predicting no change", "least_change_taken_as_resolved": "7%"}, "dielectric constant κ": {"bar": "missed, with an error in a change of 37% (45% among films), against a bar of 15% and 90% for predicting no change", "least_change_taken_as_resolved": "57%"}, "Tauc gap": {"bar": "missed, with an error in a change of 23%, against a bar of 9% and 39% for predicting no change", "least_change_taken_as_resolved": "26%"}, "mean bond length": {"bar": "missed, with an error in a change of 2.7% among films, against a bar of 2% and 22% for predicting no change", "least_change_taken_as_resolved": "4%"}, "mean coordination number": {"bar": "missed, with an error in a change of 13% (15% among films), against a bar of 10% and 69% for predicting no change", "least_change_taken_as_resolved": "17%"}}}, "atoms_in_the_cell": {"Al": 12, "Hf": 16, "O": 64, "Zr": 7}, "density_g_per_cm3": 7.056, "youngs_modulus_gpa": 179.872, "mean_coordination": 5.914, "mean_bond_length_angstrom": 2.041, "formation_energy_ev_per_atom": -3.566, "static_dielectric_constant": 16.006, "refractive_index": 2.023, "tauc_gap_ev": 5.434, "bulk_modulus_gpa": 153.063, "shear_modulus_gpa": 68.962, "electronic_dielectric_constant": 3.983, "hse06_gap_between_levels_at_gamma_ev": 5.175, "failures": [], "structure_from_the_learned_potential": {"cubic_cell_side_angstrom": 10.45, "positions_angstrom": {"Al": [[5.082, 1.061, 7.682], [6.711, 0.641, 2.624], [4.493, 8.879, 6.998], [1.806, 9.838, 0.399], [5.835, 9.841, 10.283], [9.38, 7.675, 7.075], [2.485, 4.031, 0.909], [1.726, 6.945, 6.103], [8.542, 5.855, 0.699], [4.357, 1.453, 0.305], [6.501, 3.029, 6.479], [2.611, 0.808, 5.59]], "Hf": [[2.385, 6.711, 2.683], [1.336, 9.317, 8.102], [6.715, 6.183, 8.035], [9.265, 4.403, 6.415], [0.539, 5.587, 9.034], [9.566, 1.595, 2.054], [7.255, 8.701, 5.109], [0.739, 2.326, 9.0], [0.892, 9.453, 3.401], [3.646, 4.456, 7.661], [4.102, 9.807, 2.601], [4.66, 6.269, 4.921], [7.329, 4.02, 3.625], [5.703, 4.244, 0.347], [8.084, 2.868, 9.116], [3.945, 7.043, 9.936]], "O": [[1.606, 0.561, 9.33], [0.214, 3.028, 5.802], [7.593, 4.903, 9.991], [7.542, 7.998, 7.121], [10.154, 0.512, 3.96], [6.917, 1.661, 7.736], [7.514, 9.709, 9.782], [9.466, 2.208, 0.09], [2.673, 10.274, 4.064], [7.787, 7.468, 0.8], [8.262, 10.394, 1.872], [5.663, 0.557, 1.199], [9.392, 1.488, 7.961], [2.152, 3.203, 7.932], [4.952, 1.148, 3.439], [2.565, 5.832, 8.875], [3.262, 5.192, 3.801], [1.14, 3.87, 10.296], [5.732, 3.504, 4.905], [5.657, 3.696, 2.275], [0.48, 0.073, 1.58], [4.773, 0.51, 9.334], [2.706, 8.641, 9.64], [9.939, 3.939, 8.387], [8.122, 2.827, 5.532], [0.678, 7.241, 7.571], [7.808, 7.645, 3.518], [2.482, 3.215, 2.452], [3.016, 5.704, 6.21], [10.247, 3.09, 3.149], [2.856, 5.785, 0.974], [6.051, 5.815, 3.621], [8.317, 5.325, 4.908], [8.03, 0.003, 5.671], [5.587, 5.584, 6.572], [5.29, 8.104, 5.566], [4.84, 2.807, 7.253], [5.936, 9.935, 7.289], [8.392, 5.206, 2.301], [10.096, 6.318, 0.092], [0.758, 5.546, 2.919], [8.935, 6.1, 7.758], [3.889, 3.155, 0.166], [6.508, 2.526, 10.207], [7.699, 2.11, 2.893], [1.095, 0.339, 6.421], [3.141, 0.463, 1.121], [5.038, 5.173, 9.042], [9.721, 9.318, 7.682], [2.75, 8.348, 6.833], [1.483, 7.674, 4.427], [2.266, 8.7, 1.934], [9.378, 7.994, 5.335], [4.216, 7.65, 3.218], [5.139, 7.703, 8.435], [7.398, 4.158, 7.55], [2.741, 2.493, 4.984], [3.782, 0.251, 6.745], [4.979, 8.622, 0.805], [10.124, 8.089, 2.448], [5.435, 6.188, 0.841], [0.296, 8.984, 10.011], [0.393, 5.553, 5.51], [6.146, 9.456, 3.295]], "Zr": [[4.226, 2.968, 3.599], [1.263, 3.901, 4.164], [6.203, 7.401, 2.266], [7.863, 10.194, 7.848], [9.726, 1.235, 5.777], [9.625, 6.57, 3.851], [9.21, 8.948, 0.8]]}}, "structure_relaxed_by_dft": {"cubic_cell_side_angstrom": 10.445, "positions_angstrom": {"Al": [[5.087, 1.049, 7.676], [6.705, 0.644, 2.626], [4.498, 8.864, 6.997], [1.812, 9.836, 0.399], [5.827, 9.816, 10.28], [9.378, 7.677, 7.076], [2.486, 4.029, 0.9], [1.717, 6.939, 6.098], [8.542, 5.854, 0.691], [4.366, 1.451, 0.301], [6.492, 3.031, 6.476], [2.61, 0.806, 5.592]], "Hf": [[2.377, 6.712, 2.678], [1.348, 9.312, 8.1], [6.719, 6.172, 8.036], [9.256, 4.41, 6.41], [0.543, 5.575, 9.026], [9.559, 1.594, 2.055], [7.247, 8.707, 5.109], [0.733, 2.322, 8.988], [0.893, 9.455, 3.404], [3.65, 4.464, 7.65], [4.103, 9.8, 2.604], [4.65, 6.266, 4.912], [7.327, 4.024, 3.624], [5.703, 4.236, 0.343], [8.082, 2.863, 9.114], [3.946, 7.036, 9.935]], "O": [[1.616, 0.567, 9.323], [0.214, 3.035, 5.8], [7.591, 4.899, 9.982], [7.543, 7.99, 7.119], [10.151, 0.524, 3.951], [6.912, 1.659, 7.735], [7.511, 9.693, 9.779], [9.471, 2.199, 0.084], [2.672, 10.265, 4.072], [7.786, 7.46, 0.802], [8.261, 10.39, 1.876], [5.662, 0.542, 1.199], [9.381, 1.482, 7.954], [2.142, 3.227, 7.926], [4.959, 1.151, 3.437], [2.571, 5.835, 8.861], [3.255, 5.187, 3.785], [1.134, 3.866, 10.288], [5.724, 3.519, 4.906], [5.661, 3.687, 2.27], [0.484, 0.078, 1.58], [4.781, 0.498, 9.331], [2.716, 8.642, 9.643], [9.927, 3.933, 8.378], [8.113, 2.828, 5.535], [0.675, 7.237, 7.567], [7.801, 7.636, 3.523], [2.475, 3.213, 2.444], [3.003, 5.692, 6.193], [10.216, 3.104, 3.152], [2.858, 5.78, 0.969], [6.041, 5.803, 3.617], [8.302, 5.331, 4.906], [8.033, 0.005, 5.677], [5.571, 5.589, 6.577], [5.291, 8.096, 5.562], [4.834, 2.798, 7.25], [5.941, 9.925, 7.274], [8.374, 5.205, 2.29], [10.094, 6.321, 0.083], [0.751, 5.548, 2.916], [8.934, 6.099, 7.763], [3.891, 3.153, 0.16], [6.503, 2.513, 10.206], [7.695, 2.111, 2.888], [1.091, 0.341, 6.418], [3.145, 0.466, 1.124], [5.039, 5.172, 9.039], [9.725, 9.314, 7.686], [2.756, 8.329, 6.836], [1.485, 7.669, 4.422], [2.263, 8.701, 1.932], [9.377, 8.008, 5.335], [4.21, 7.642, 3.223], [5.146, 7.706, 8.438], [7.39, 4.16, 7.543], [2.737, 2.485, 4.979], [3.771, 0.24, 6.756], [4.969, 8.611, 0.821], [10.117, 8.09, 2.453], [5.437, 6.18, 0.839], [0.305, 8.986, 10.007], [0.386, 5.564, 5.521], [6.146, 9.45, 3.302]], "Zr": [[4.219, 2.973, 3.594], [1.256, 3.907, 4.158], [6.201, 7.386, 2.268], [7.871, 10.189, 7.853], [9.718, 1.244, 5.769], [9.612, 6.579, 3.856], [9.211, 8.944, 0.797]]}}, "run_times": ["melt and quench on the learned potential PET-MAD-S 1.6 (with VASP's single points, to correct its pressure), 6 runs (96 to 99 atoms): 6,308 to 9,882 s each on 4 vCPUs (AMD EPYC).", "r²SCAN+rVV10 relaxation in VASP, 6 runs (96 to 99 atoms): 237 to 405 s each on 16 vCPUs (AMD EPYC, Intel Xeon).", "r²SCAN response to a field in VASP, 4 runs (96 to 99 atoms): 937 to 2,702 s each on 16 vCPUs (AMD EPYC, Intel Xeon).", "r²SCAN+rVV10 force constants in VASP, 4 runs (96 to 99 atoms): 462 to 697 s each on 16 vCPUs (AMD EPYC, Intel Xeon).", "r²SCAN+rVV10 elastic constants in VASP, 5 runs (96 to 99 atoms): 731 to 1,591 s each on 16 vCPUs (AMD EPYC, Intel Xeon).", "HSE06 levels in VASP, 4 runs (96 to 99 atoms): 144 to 219 s each on 16 vCPUs (AMD EPYC, Intel Xeon).", "r²SCAN optical spectrum in VASP, 4 runs (96 to 99 atoms): 452 to 960 s each on 16 vCPUs (AMD EPYC).", "r²SCAN+rVV10 elastic constants in VASP, with no result: 1,300 s on 16 vCPUs (AMD EPYC)."]}